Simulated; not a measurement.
{"formula": "Na2MoF5", "space_group": "C2/c", "property": "effective masses", "method": {"name": "r²SCAN+U without spin–orbit coupling or phonons, as the bare bands' conductivity masses, averaged over each edge's carriers at 300 K", "program": "The DFT code and BoltzTraP2 26.3.1"}, "notes": ["A carrier's mass is the harmonic mean over directions.", "The distance to the next band is the least at one k-point, among the states within 0.1 eV of the edge.", "A density-of-states mass is that of one band with both spins which would hold as many carriers.", "The moments are held in their order, which a real crystal may have lost at 300 K. Another order, even of nearly the same energy, can halve or double a heavy mass.", "Values are capped at 50 mₑ. A heavier mass is only rough, and the interpolation's noise can make it far too light.", "These masses can depend strongly on the U, and with the same U two codes differed by a quarter in one of our tests. Real carriers in such a crystal may hop as small polarons, which are left out.", "Coordinates of k are in the reciprocal axes of the conventional cell.", "The remaining notes are on the crystal's structure and ground state.", "The gap in r²SCAN+U may be too narrow, but a U on Mo or W can also open a gap in a crystal that is really a metal.", "r²SCAN+U can choose the wrong magnetic order, or give one to a crystal that really has none."], "caution": "Some of these results are doubtful; see the notes after them.", "values": {"electron_mass_mₑ": 1.9, "electron_masses_by_direction_mₑ": {"along c": 0.67, "along b": 15, "normal to the bc plane": 31}, "electron_density_of_states_mass_mₑ": 2.8, "effective_density_of_conduction_states_at_300_K_per_cm3": 1.2e+20, "conduction_bottom_at": "Γ", "distance_to_the_next_conduction_band_of_its_spin_eV": 0.52, "distance_to_the_conduction_bottom_of_the_other_spin_eV": 0.41, "hole_mass_mₑ": 18, "hole_masses_by_direction_mₑ": {"along c": 7.1, "along b": 45, "normal to the bc plane": "over 50"}, "hole_density_of_states_mass_mₑ": 11, "effective_density_of_valence_states_at_300_K_per_cm3": 9.1e+20, "valence_top_at": "zone-boundary point k = (1, 0, 0)", "distance_to_the_next_valence_band_of_its_spin_eV": 0.0, "distance_to_the_valence_top_of_the_other_spin_eV": "over 3"}, "structure": {"cell": {"a": 11.608, "b": 5.635, "c": 7.592, "beta": 112.76}, "sites": [["Na", "8f", 0.1369, 0.4918, 0.2448], ["Mo", "4a", 0, 0, 0], ["F", "4e", 0, 0.8332, 0.25], ["F", "8f", 0.0709, 0.3182, 0.4552], ["F", "8f", 0.1738, 0.1405, 0.1415]], "relaxed_in": "r²SCAN+U (U = 2.7 eV on Mo)", "starting_structure": "a calculated one from the Alexandria database"}, "ground_state": {"method": "r²SCAN+U", "program": "dft", "energy_above_hull_meV_per_atom": 11, "magnetic_order": "ferromagnetic", "kind_of_order_is_decided_in_this_method": false}, "notes_on_the_results": {"notes": ["The valence band comes within 0.02 eV of its top at Γ too.", "Holes, whose edge lies at the zone-boundary point k = (1, 0, 0): 7.14 mₑ along c, 45.0 along b and 130 normal to the bc plane, with a harmonic mean of 17.7. Their band comes within 0.02 eV of that edge at Γ, where the gap counts as direct. Their density-of-states mass, that of one band with both spins which would hold as many carriers as all their valleys do, is 10.9 mₑ. At the edge's own wavevector, the next band of its spin lies 0.10 eV lower. Among the states within 0.1 eV of the edge, that vertical distance falls to zero. The other spin's edge lies about 3.07 eV lower.", "HSE06 puts the conduction bottom at zone-boundary point k = (0.5, 0.5, 0), so the electrons' masses may differ from these.", "The remaining notes are on the crystal's structure and ground state.", "The magnetic order is undecided, since the lowest states are too close to rank with confidence."], "on_the_method": {"known_error": "We have no test on magnets or on bands as narrow as its holes', whose masses depend strongly on the functional and the U, and whose real carriers often hop as small polarons."}}, "run_times": {"this_property": ["r²SCAN+U single point with band energies, 5 runs (16 atoms, 240 k-points, spin-polarised): from 13 s (bands at 72 k-points) to 75 s (bands at 320 k-points) on 16 vCPUs, summing to 3.9 min.", "BoltzTraP2, band interpolation and Boltzmann transport (16 atoms, 6 bands, 584 irreducible k-points): 13 s on 4 vCPUs (AMD EPYC).", "Together these used 63 vCPU-minutes."]}}